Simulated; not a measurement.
{"step": "Al(acac)(CH3)2* → Al(acac)(CH3)* + CH3*", "abbreviations": {"acac": "acetylacetonate, C5H7O2"}, "face": "η₂-CuAl(001)", "about": "Part of a network of reactions for the thermal atomic layer deposition of CuAl on itself. The slab was cut from the crystal at rev-vdW-DF2's lattice (a = 12.064, b = 4.085, c = 6.914 Å), and is 11.3 Å thick, with its lowest 70% of atoms held and Al and Cu outermost. That cell is monoclinic, with β = 124.9°. In rev-vdW-DF2 it had the lowest surface energy of 43 endings of 6 low-index faces that aren't polar, each in its smallest cell, at chemical potentials midway between those of the film's equilibria with its two neighbouring solids. In rev-vdW-DF2's tests of this slab with Cl, CO and an adatom, a finer k-mesh than the energies' moved an energy of adsorption by up to 0.02 eV (1.6%), a wider cell (where the site was the same) by 0.01 eV (1.1%), and more held layers by 0.05 eV (3.6%), where the percentages are of those energies' mean size. The film is taken to be this form of the crystal, though it may grow in another, or be amorphous.", "method": "Plane-wave PAW DFT in our DFT code. rev-vdW-DF2 made the structures and vibrations, from starts that learned potentials proposed, and r²SCAN+rVV10, optB88-vdW and RPBE are single points on those structures. optB88-vdW is close kin to rev-vdW-DF2, so their agreement shows little, and RPBE has no dispersion, so it binds large fragments too weakly. A star marks what is adsorbed. Each fragment is alone in its cell on a clean face, where a film that grows is crowded and rough. Energies are electronic, with no zero-point energy unless they say so. The slab is Al72Cu66, with its lowest 96 atoms held, in a cell of 1.48 nm² by 30 Å, with a dipole correction. Its k-mesh is 2×2 shifted for structures and 3×3 shifted for energies, which are extrapolated from a Gaussian smearing of 0.2 eV. Each energy had a search for lower electronic states. rev-vdW-DF2's also tested for a magnet, and the other methods have spin only where it found one. Wavenumbers are with the slab held still, so by the reduced mass the stretch of a bond to one of its atoms is too low, by up to about half where that atom is much the lighter. Reactants and products are each at their lowest found, and apart, from runs that aren't among those timed here. Free molecules and solids were relaxed in rev-vdW-DF2 too, in cells and meshes of their own, and each method has one cutoff for them and the slab. Atoms count as bonded within 1.22 times the sum of their covalent radii plus 0.1 Å, and hollows of different stacking aren't told apart.", "search": "The learned potential PET-MAD began 18 scans and 40 guesses with the bonds half made, and refined the lowest, which it also tried at 24 other places. Another learned potential climbed from 32 copies of the lowest tops. DFT tried 4 of the lowest paths, and a lower one may exist. Moves between sites and conformers are taken to be faster than the step. One calculator jumped between all these structures, which is the likely cause of any warning on its trajectory's energy.", "known_errors": ["Against 15 barriers of small molecules on Ru, Rh, Ir and NiAl, derived from measurements (three are those of functionals that match molecular beams, one of them RPBE), the mean absolute error was 0.41 eV (46% of the mean size) in rev-vdW-DF2, 0.50 (55%) in r²SCAN+rVV10, 0.35 (39%) in optB88-vdW and 0.16 (18%) in RPBE. On average rev-vdW-DF2 put the 7 from the gas 0.56 eV (77%) too low, the 5 splittings on the surface 0.29 eV (31%) too low and the 3 recombinations 0.28 eV (22%) too high. In rev-vdW-DF2, 29 differences between them of over 0.2 eV (0.87 on average) were 58% off, and 86% had the right sign. So rev-vdW-DF2 missed our pass mark (0.2 eV and 25%, with differences under 50% off and 85% right in sign). RPBE met it. Trends between faces are barely tested. No measured case had a halogen, a precursor or a large ligand, or was on Mo or a silicide.", "In all 26 whole reactions that were checked against tabulated enthalpies (of metal halides, carbonyls and RuO₄), all four methods put the way from the gaseous precursor to the film too far uphill, by a mean 1.6 to 1.9 eV a molecule (47% to 57% of the mean size). Their spread doesn't show this error, and how it's shared among the steps is unknown.", "A random 162 steps were searched again on PET-MAD alone, about three times as hard and from another seed. In rev-vdW-DF2 its top was over 0.1 eV lower (about 14% of a typical barrier) in 24, and that much higher in 11. Only 10 of the lower ones were converged saddles that lead to the products, and those were at most 0.5 eV lower.", "As a test of the program alone, VASP made r²SCAN+rVV10 single points on the same structures for 1099 steps of smaller fragments without spin. Its barriers differed from our DFT code's by a mean 0.004 eV (0.6% of their mean size), and by at most 0.03."], "outcome": "The top is a saddle that was converged on DFT's forces, with a negative curvature along its mode. DFT relaxations from its two sides gave the structures before and after it. Those could stop at 0.05 eV/Å, so either may be a shelf and no true minimum.", "top_above_the_reactants_eV": {"rev-vdW-DF2": 0.36, "r²SCAN+rVV10": 0.37, "optB88-vdW": 0.36, "RPBE": 0.38, "range": "0.02 eV, 5% of their mean size (0.01 eV without RPBE)"}, "top_above_the_free_molecule_eV": {"rev-vdW-DF2": -1.85, "r²SCAN+rVV10": -2.02, "optB88-vdW": -2.06, "RPBE": 0.07, "range": "2.13 eV, 142% of their mean size (0.21 eV without RPBE)", "signs": "differ, but only by RPBE's"}, "reaction_energy_eV": {"rev-vdW-DF2": -0.51, "r²SCAN+rVV10": -0.46, "optB88-vdW": -0.53, "RPBE": -0.68, "range": "0.22 eV, 40% of their mean size (0.07 eV without RPBE)", "signs": "agree"}, "rates": {"about": "By transition-state theory, at kT/h over the highest in free energy of the top and the two sides, with no tunnelling, diffusion or count of equivalent paths. Where two fragments meet, a constant is per site, and is to be multiplied by both coverages. The adsorbate's atoms vibrate harmonically on a rigid slab, with imaginary modes and those under 50 cm⁻¹ raised to that, which understates the entropy of what is loosely bound.", "°C": [200, 300, 400], "forward": {"rev-vdW-DF2_zero_point_change_to_the_top_eV": -0.01, "rev-vdW-DF2_prefactor_over_the_top_at_300_°C_per_s": "2.1e+12", "log10_rate_constant_per_s": {"rev-vdW-DF2": [8.6, 9.2, 9.7], "r²SCAN+rVV10": [8.5, 9.2, 9.7], "optB88-vdW": [8.5, 9.2, 9.7], "RPBE": [8.3, 9.0, 9.5], "range": [0.3, 0.2, 0.2], "range_without_RPBE": [0.1, 0.0, 0.0]}}, "backward": {"rev-vdW-DF2_zero_point_change_to_the_top_eV": 0.0, "rev-vdW-DF2_prefactor_over_the_top_at_300_°C_per_s": "4.6e+11", "log10_rate_constant_per_s": {"rev-vdW-DF2": [2.4, 4.0, 5.1], "r²SCAN+rVV10": [2.9, 4.4, 5.5], "optB88-vdW": [2.2, 3.8, 5.0], "RPBE": [0.3, 2.3, 3.6], "range": [2.6, 2.1, 1.9], "range_without_RPBE": [0.7, 0.6, 0.5]}}, "from_the_gas": {"about": "Of an ideal gas that is trapped at every collision, and then either leaves or takes this step, on 15 sites a nm².", "collisions_per_site_and_s_at_10_Pa": [6500.0, 5900.0, 5400.0], "log10_chance_per_collision": {"rev-vdW-DF2": [0.0, 0.0, 0.0], "r²SCAN+rVV10": [0.0, 0.0, 0.0], "optB88-vdW": [0.0, 0.0, 0.0], "RPBE": [-9.0, -8.8, -8.7], "range": [9.0, 8.8, 8.7], "range_without_RPBE": [0.0, 0.0, 0.0]}}}, "in_rev-vdW-DF2": {"apart": {"Al(acac)(CH3)2*": "O to 1 Al (×2); C to 1 Al", "Al(acac)(CH3)*": "Al to 2 Al and 1 Cu; O to 1 Al (×2); C to 1 Al", "CH3*": "C to 1 Al"}, "along_the_path": {"before": {"eV_against_the_top_on_the_structures_mesh": -0.35, "parting_Al1–C2_Å": 1.97, "bonded": "O to 1 Al (×2); C to 1 Al"}, "top": {"eV_against_the_top_on_the_structures_mesh": 0.0, "parting_Al1–C2_Å": 2.07, "bonded": "Al to 1 Al; C to 1 Al (×2); H to 1 Al; O to 1 Al (×2)"}, "after": {"eV_against_the_top_on_the_structures_mesh": -0.56, "parting_Al1–C2_Å": 3.17, "bonded": "Al to 2 Al and 1 Cu; C to 1 Al (×2); O to 1 Al (×2)"}}, "at_the_top": {"bonds_to_the_slab_Å": {"Al1–Al(s)": [3.16], "C2–Al(s)": [2.43], "H3–Al(s)": [2.0], "O15–Al(s)": [1.9], "C18–Al(s)": [2.16], "O23–Al(s)": [1.83]}, "own_bonds_Å": {"Al1–C2": 2.07, "Al1–C6": 1.97, "C10–C14": 1.49, "Al1–O15": 1.86, "C14–O15": 1.42, "C14–C16": 1.35, "C16–C18": 1.48, "C18–C19": 1.52, "Al1–O23": 1.91, "C18–O23": 1.5}, "bader_charge_e": -1.73, "bader_charges_e": {"Al1": 2.36, "C2": -0.79, "C6": -0.69, "C10": 0.04, "C14": 0.36, "O15": -1.44, "C16": -0.05, "C18": -0.1, "C19": 0.03, "O23": -1.44}, "work_function_eV": {"clean": 4.1, "with_it": 3.83}, "largest_move_of_a_slab_atom_Å": 0.44, "wavenumbers_cm-1": "56i 63 80 86 112 122 132 156 168 181 201 206 227 241 256 268 284 315 357 388 398 454 486 533 556 566 593 597 635 656 699 705 736 823 841 919 992 1006 1014 1046 1137 1174 1189 1236 1273 1347 1352 1360 1402 1405 1406 1416 1427 1427 1439 1623 2775 2891 2909 2910 2928 2954 2967 2989 2990 3002 3010 3030 3059", "structure_Å": "Al1 0.00 0.00 2.49; C2 -1.07 1.77 2.46; H3 -1.25 2.70 1.85; H4 -0.37 2.20 3.20; H5 -2.03 1.58 2.96; C6 -0.32 -0.54 4.35; H7 -1.24 -1.13 4.42; H8 0.49 -1.16 4.75; H9 -0.44 0.32 5.03; C10 3.64 0.92 3.38; H11 4.47 0.36 3.83; H12 3.10 1.46 4.18; H13 4.05 1.69 2.70; C14 2.71 0.02 2.65; O15 1.65 0.71 2.01; C16 2.72 -1.33 2.68; H17 3.55 -1.79 3.24; C18 1.81 -2.30 2.04; C19 1.49 -3.51 2.90; H20 0.86 -4.21 2.35; H21 2.42 -4.03 3.18; H22 0.96 -3.23 3.83; O23 0.52 -1.64 1.67; Al(s) -0.24 -1.97 0.03; Al(s) -1.56 1.82 0.08; Al(s) 1.97 0.99 0.15; Al(s) 2.97 -2.82 0.29"}}, "notes": ["Whatever has over nine atoms other than H is in a wider cell than the rest. Each energy is taken against its own cell's clean slab.", "No barrier was sought between the gas and its adsorbed state."], "run_times": ["a search for a fragment's poses with the learned potential PET-MAD (161 atoms): 1,554 s on 16 vCPUs (AMD EPYC).", "a search for a step's saddles with the learned potential PET-MAD (161 atoms): 3,147 s on 16 vCPUs (AMD EPYC).", "rev-vdW-DF2 search for a saddle and its ends in our DFT code, with the learned potential PET-MAD choosing the steps, 2 runs (161 atoms): 1,585 to 8,287 s each on 16 vCPUs (Intel Xeon).", "rev-vdW-DF2 relaxation of a slab in our DFT code (138 atoms): 83 s on 16 vCPUs (AMD EPYC).", "rev-vdW-DF2 single point on a slab in our DFT code, with a search for lower electronic states, 3 runs (138 to 161 atoms): 58 to 892 s each on 16 vCPUs (AMD EPYC, Intel Xeon).", "r²SCAN+rVV10 single point on a slab in our DFT code, with a search for lower electronic states, 2 runs (138 to 161 atoms): 311 to 770 s each on 16 vCPUs (AMD EPYC, Intel Xeon).", "optB88-vdW single point on a slab in our DFT code, with a search for lower electronic states, 2 runs (138 to 161 atoms): 238 to 361 s each on 16 vCPUs (Intel Xeon).", "RPBE single point on a slab in our DFT code, with a search for lower electronic states, 2 runs (138 to 161 atoms): 100 to 166 s each on 16 vCPUs (AMD EPYC, Intel Xeon).", "searches for saddles and their ends with a learned potential, and not DFT (161 atoms): 43 s on one shared H100.", "rev-vdW-DF2 force constants of an adsorbate by finite differences in our DFT code, 4 runs (161 atoms): 938 to 2,512 s each on 16 vCPUs (AMD EPYC, Intel Xeon)."]}